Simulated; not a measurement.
{"formula": "EuRh6Si4", "space_group": "P-6m2", "property": "magnetic ground state among collinear orders", "method": {"name": "r²SCAN", "program": "dft", "known_error": "On compounds whose moments are Eu's in our tests, it told rightly whether a magnet has a net moment or is an antiferromagnet in 40 of 65, gave a net moment to 25 of the 51 antiferromagnets, and gave moments to all 6 that have no magnetic order. Its competing phases and elements may have used any of our builds. Put on one zero, their energies agreed within 0.13 meV per atom in nine of ten, but about one magnetic run in fifty ended in another state."}, "notes": ["The moments are spins alone, and a site's is that within a sphere whose radius is about 0.4 of its atom's shortest bond.", "The polarisation is averaged over about 0.1 eV.", "Eu's filled 4f levels lie too high, and can add states of one spin at the Fermi level, so the polarisation may be far too large.", "r²SCAN puts Eu's filled 4f levels too high, which narrows the gap of a compound of divalent Eu or closes it, and its volume can be 5% too small. It also binds trivalent Eu too weakly, by about 0.6 eV for each Eu atom beyond its usual error, in our test against measurement.", "r²SCAN can choose the wrong magnetic order in a metal."], "caution": "Some of these results are doubtful; see the notes after them.", "values": {"magnetic_order": "ferromagnetic", "kind_of_order_is_decided_in_this_method": false, "net_moment_μB_per_formula_unit": 6.76, "magnetisation_T": 0.49, "site_moments_μB": {"Eu": 6.63}, "spin_polarisation_at_fermi_level_percent": 51, "list_of_orders": [{"order": "spins opposed in all of the Eu–Eu pairs at 3.78 Å and none at 7.00 Å", "energy_meV_per_magnetic_atom": -3.2}, {"order": "parallel spins", "energy_meV_per_magnetic_atom": 0}, {"order": "spins opposed in all of the Eu–Eu pairs at 3.78 Å and 2/3 at 7.00 Å", "energy_meV_per_magnetic_atom": 0.5}, {"order": "spins opposed in none of the Eu–Eu pairs at 3.78 Å and 2/3 at 7.00 Å", "energy_meV_per_magnetic_atom": 2.7}]}, "structure": {"cell": {"a": 7, "c": 3.775}, "sites": [["Eu", "1a", 0, 0, 0], ["Rh", "3j", 0.5331, 0.4669, 0], ["Rh", "3k", 0.2002, 0.7998, 0.5], ["Si", "1c", "1/3", "2/3", 0], ["Si", "3k", 0.7977, 0.2023, 0.5]], "relaxed_in": "r²SCAN", "starting_structure": "a guess, made by putting other elements into another crystal's structure, and relaxing or resizing it with learned potentials"}, "ground_state": {"method": "r²SCAN", "program": "dft", "energy_above_hull_meV_per_atom": 0}, "notes_on_the_results": {"notes": ["By their coarse meshes of k-points, the list's energies can be several meV off.", "The magnetic order is undecided, since the lowest states are too close to rank with confidence. One of them has opposed spins and no net moment, and the values are for another.", "No state is clearly lower than this one, of those found from four collinear starts. The list's distances and energies, per Eu, are from rougher runs with fewer k-points, on the structure relaxed from parallel spins. With the full k-points, and relaxed only where that promised a gain, the best other state lies 0.1 meV per Eu lower. That is so slight that parallel spins are shown by convention."]}}